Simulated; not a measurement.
{"formula": "RbHo(SeO4)2", "space_group": "P-3", "property": "orbital make-up of the electronic states", "method": {"name": "r²SCAN, with Löwdin's projections of the states", "program": "our DFT code", "known_error": "In our tests on 61 crystals, our DFT code and VASP agreed within 0.05 eV on a centre and 1 point on a share nine times in ten, but another choice of orbitals often changes a share by 10 to 60% of itself, and typically moves a centre by 0.1 eV, or by 0.3 for an early metal's d and 0.7 for a metal's p."}, "notes": ["Our DFT code projects the states on free atoms' orbitals, made orthogonal by Löwdin's method, and our own script averages over energy, so counts and shares are approximate.", "A shell's centre is the mean energy of the middle 80% of its filled states, over all its element's atoms, and its marks are the means around their 10% and 90% points. Its count includes its share of the bonds, so a formally empty shell has one too.", "What a shell has below the lowest energy that is counted, as in the 2s bands of N, O and F, is left out, so its count can be short.", "Energies are from the valence-band top, and states are counted down to −12 eV, or −17 for Rb 4p. A shell may have gaps between its marks, so its centre is a mean and needn't be a level. Weight in a distant band can pull a mark far out, and the centre too.", "The shares of the highest filled and the lowest empty state are means over any states that are degenerate with them. Those within 0.3 eV can differ, since a flatter band nearby can outweigh that state.", "The d shell of Ho is wide enough to take in part of the neighbours' states, so its weight in the filled states can be too high.", "These states are calculated without spin–orbit coupling, which would split Rb 4p and Se 4p.", "The remaining notes are on the crystal's structure and ground state.", "Ho is calculated as trivalent, with its 4f electrons held in the core, so their moment and levels are left out. Its PAW file is pslibrary's, regenerated with an added f projector that was set by agreement with VASP.", "The gap in r²SCAN is usually too narrow, but the 4f levels that are left out, above all Pr's and Tb's, can really lie inside a wide gap, and make the real one narrower still."], "caution": "Some of these results are doubtful; see the notes after them.", "values": {"filled_shells": {"Rb 4p": {"electrons_per_atom": 6.0, "centre_eV": -7.77, "lower_mark_eV": -7.9, "upper_mark_eV": -7.7}, "Ho 5d": {"electrons_per_atom": 1.2, "centre_eV": -3.13, "lower_mark_eV": -7.4, "upper_mark_eV": -0.9}, "Se 4p": {"electrons_per_atom": 1.4, "centre_eV": -5.04, "lower_mark_eV": -5.7, "upper_mark_eV": -3.3}, "O 2p": {"electrons_per_atom": 4.9, "centre_eV": -1.86, "lower_mark_eV": -5.5, "upper_mark_eV": -0.2}}, "shares_within_0.3_eV_of_the_valence_band_top_percent": {"O 2p": 98, "Ho 5d": 1, "the rest": 1}, "shares_within_0.3_eV_of_the_conduction_band_bottom_percent": {"O 2p": 28, "Se 4p": 1, "the rest": 71}, "shares_of_the_highest_filled_state_percent": {"O 2p": 98, "the rest": 2}, "shares_of_the_lowest_empty_state_percent": {"O 2p": 25, "the rest": 74}}, "structure": {"cell": {"a": 5.388, "c": 8.444}, "sites": [["Rb", "1a", 0, 0, 0], ["Ho", "1b", 0, 0, 0.5], ["Se", "2d", "1/3", "2/3", 0.2686], ["O", "2d", "1/3", "2/3", 0.0776], ["O", "6g", 0.0775, 0.3566, 0.3374]], "relaxed_in": "r²SCAN", "starting_structure": "a calculated one from the Alexandria database"}, "ground_state": {"method": "r²SCAN", "program": "our DFT code", "energy_above_hull_meV_per_atom": 0, "magnetic_order_without_4f_moments": "none"}, "notes_on_the_results": {"notes": ["The highest energy at which Rb 4p holds most of the states is −7.63 eV, and the next band begins 1.85 eV above that.", "The rest of the states lies in shells that aren't named, such as most elements' outer s, or in no orbital, as between the atoms. At the conduction-band bottom it is so large that the named shells are a poor description. Most metals' empty p shells aren't projected on, so their neighbours' counts and shares take in part of that weight."]}, "run_times": {"this_property": ["Our DFT code, r²SCAN single point with density of states (12 atoms, 108 k-points, 1,008-point k-mesh for the density of states): 28 s on 16 vCPUs (Intel Xeon)."]}}